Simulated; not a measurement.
{"formula": "Cs4PbO4", "space_group": "P2_1/c", "property": "surface energy and band edges", "of": {"face": "(1 0 1)", "termination": "half a plane of O, with O at 0.76 Å, 2 Cs (out of Cs3Pb) at 1.27 Å, CsPb (out of Cs3Pb) at 1.59 Å, Cs at 1.76 Å, O at 2.75 Å, half a plane of O at 2.93 Å, 2 O at 3.27 Å, O at 3.43 Å, O at 4.06 Å, Cs at 4.42 Å, Cs3Pb at 4.58 Å, Cs3Pb at 4.90 Å, Cs at 5.06 Å, O at 5.41 Å, O at 6.05 Å, 2 O at 6.20 Å and 2 O at 6.57 Å beneath it as cut"}, "method": {"name": "r²SCAN+rVV10 on a slab", "program": "dft"}, "notes": ["The cut isn't flat, but goes round some atoms.", "The cut breaks 15.6 Cs–O (2.84 to 3.82 Å) bonds per nm², for the two new faces together.", "The slab is bare and stoichiometric. A learned potential (PET-OMat) chose its cut and starting positions, from which r²SCAN+rVV10 relaxed it, with its middle held.", "The values leave out spin–orbit coupling.", "The remaining notes are on the crystal's structure and ground state.", "The gap in r²SCAN+rVV10 is typically 20 to 30% too narrow, by our tests."], "caution": "Some of these results are doubtful; see the notes after them.", "structure": {"cell": {"a": 11.854, "b": 7.273, "c": 11.62, "beta": 111.54}, "sites": [["Cs", "4e", 0.0682, 0.0759, 0.2119], ["Cs", "4e", 0.1568, 0.6155, 0.0713], ["Cs", "4e", 0.3772, 0.6778, 0.8942], ["Cs", "4e", 0.4161, 0.1818, 0.7852], ["Pb", "4e", 0.2376, 0.1188, 0.9879], ["O", "4e", 0.0727, 0.2271, 0.9787], ["O", "4e", 0.2024, 0.5203, 0.3216], ["O", "4e", 0.3239, 0.5447, 0.6438], ["O", "4e", 0.3523, 0.1581, 0.5001]], "relaxed_in": "r²SCAN+rVV10", "starting_structure": "a calculated one from the Materials Project", "slab": {"atoms": 108, "thickness_A": 19.8, "surface_cell": {"a": 7.27, "b": 19.41, "gamma": 90.0}}}, "values": {"surface_energy_J_per_m2": null, "ionisation_energy_eV": null, "electron_affinity_eV": null}, "ground_state": {"method": "r²SCAN+rVV10", "program": "dft", "energy_above_hull_meV_per_atom": 0, "magnetic_order": "none"}, "notes_on_the_results": {"notes": ["More than 3.5 Å below the face, neighbouring atoms move 0.6 Å against each other as the slab relaxes, so it may no longer be a piece of this crystal. So its figures are unreliable, and none is given as a value.", "The remaining notes are on the crystal's structure and ground state.", "Only estimates put some other structures of this formula higher, so one may still be lower. They rest partly on a stored DFT result in the DFT code's r²SCAN, shifted by a fit to the scale of the DFT code's r²SCAN+rVV10, and partly on a structure that a learned potential relaxed, and DFT didn't."], "on_the_method": {"known_error": "None applies, since it gives no value."}}, "run_times": {"this_property": ["The learned potential PET-OMat, first guess at the structure, which DFT may not use (36 atoms): 14 s on 4 vCPUs (AMD EPYC).", "The learned potential PET-OMat, screening and relaxations of candidate slabs, 4 runs: from 77 s (at most 128 atoms, 1 face) to 14 min (at most 128 atoms, 14 faces) on 16 vCPUs (AMD EPYC), summing to 27 min.", "r²SCAN+rVV10 relaxation in a fixed cell, 10 runs (cell with vacuum): from 22 s (36 atoms, 6 k-points, 6 steps) to 4.0 min (108 atoms, 3 k-points, 9 steps) on 16 vCPUs, summing to 16 min.", "r²SCAN+rVV10 single point, 17 runs: from 10 s (36 atoms, 4 k-points, cell with vacuum) to 3.0 min (108 atoms, 6 k-points, cell with vacuum) on 16 vCPUs, summing to 12 min.", "r²SCAN+rVV10 single point with band energies, 7 runs: from 8 s (36 atoms, 12 k-points, bands at 1 k-point) to 4.8 min (108 atoms, 6 k-points, bands at 11 k-points, cell with vacuum) on 16 vCPUs, summing to 15 min.", "HSE06 single point (36 atoms, 9 k-points): 20 s on 32 vCPUs (AMD EPYC).", "HSE06 single point, 4 runs (cell with vacuum): from 42 s (36 atoms, 4 k-points) to 92 s (72 atoms, 2 k-points) on 16 vCPUs, summing to 4.3 min.", "Together these used 20 vCPU-hours.", "These runs were for 5 cuts of its faces together."]}}